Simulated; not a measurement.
{"formula": "NaFeF3", "space_group": "Pnma", "property": "relaxed structure and formation energy", "method": {"name": "r²SCAN+U (U = 2.5 eV on Fe)", "program": "dft", "known_error": "On oxides and halides with a U in our tests, it missed measured formation enthalpies by 0.03 eV per atom and volumes by 1% on average. Its competing phases and elements may have used any of our builds. Put on one zero, their energies agreed within 0.13 meV per atom in nine of ten, but about one magnetic run in fifty ended in another state."}, "notes": ["A learned potential took the relaxation's first steps, and DFT finished it. No distortion of lower symmetry was looked for, except any that an order of spins or orbitals brings, so the crystal may be unstable against one.", "The hull is built from a list of measured and predicted phases of these elements, in the same method. Most of those were relaxed by a learned potential and then loosely by DFT, which in a few left the potential's cell as it was.", "The energies of the metals with a U, and of O₂, F₂ and Cl₂, each have a shift that is fitted to measured formation enthalpies.", "In our tests on fluorides of Cr and Co, the method favoured the metal's higher valence by about 0.2 eV per metal atom, which bears on the energy above the hull.", "A label such as F1 counts that element's sites, in the structure's order.", "The formation energy is relative to bcc Na, Fe's fitted energy and F₂'s fitted energy.", "In our tests on five chlorides and bromides, the gap in r²SCAN with a U was up to 1.5 eV too narrow. We have tested no fluoride, whose gap may be several eV too narrow.", "r²SCAN+U can choose the wrong magnetic order, or give one to a crystal that really has none."], "caution": "Some of these results are doubtful; see the notes after them.", "values": {"formation_energy_eV_per_atom": -2.724, "energy_above_hull_meV_per_atom": 0, "band_gap_eV": 3.02, "gap_is_direct": true, "least_direct_gap_eV": 3.02, "density_g_per_cm3": 3.72, "volume_Å3_per_atom": 12.12, "magnetic_order": "antiferromagnetic", "kind_of_order_is_decided_in_this_method": true, "net_moment_μB_per_formula_unit": 0.0, "dimensions_of_bonding": 3, "is_polar": false, "nearest_neighbours_Å": {"Fe–F": 2.0, "Na–F": 2.25}, "neighbours": {"Na": "8 F at 2.25 to 2.85 Å [1 more F at 3.33 Å]", "Fe": "6 F (2 at 2.00, 2 at 2.11 and 2 at 2.12 Å) [FeF₆ octahedron, angles 87 to 93°]", "F1": "2 Fe at 2.11 Å and 2 Na at 2.25 and 2.30 Å", "F2": "2 Fe at 2.00 and 2.12 Å and 3 Na (1 at 2.29, 1 at 2.55 and 1 at 2.85 Å)"}, "shortest_distances_of_other_pairs_Å": {"Na–Fe": 3.18, "Na–Na": 3.79, "Fe–Fe": 3.91}, "lowest_mixture_of_other_formulas": [{"formula": "Na2FeF4", "space_group": "Pbam", "share_of_atoms": 0.7, "formation_energy_eV_per_atom": -2.801, "structure_is_by_analogy": true}, {"formula": "FeF2", "space_group": "P4_2/mnm", "share_of_atoms": 0.3, "formation_energy_eV_per_atom": -2.537, "structure_is_from": "the Materials Project"}], "energy_above_that_mixture_meV_per_atom": -2}, "measured": ["The measured magnetic order is antiferromagnetic, in a weakly canted G-type pattern, at 2 K, by neutron diffraction, on a powder (Bernal et al., arXiv:2006.12891, 2020).", "The measured ordered moment of its Fe atoms is 4.25 μB, at 2 K, by neutron diffraction, on a powder (Bernal et al., arXiv:2006.12891, 2020).", "The measured Néel temperature is 90 K, from the magnetic susceptibility, on a powder (Bernal et al., arXiv:2006.12891, 2020).", "The measured Weiss temperature is −124 K, from the magnetic susceptibility, on a powder (Bernal et al., arXiv:2006.12891, 2020).", "A real order can be non-collinear, or repeat over a longer distance than any of the few arrangements that are calculated.", "An ordered moment that is measured by neutrons includes the orbital part, and in an antiferromagnet is lowered by zero-point fluctuations of the spins, while a calculated one is the spin within a sphere.", "Measured on NaFeF3 (Cmcm): volume 11.95 Å³/atom (300 K, diffraction)."], "structure": {"cell": {"a": 5.639, "b": 7.923, "c": 5.427}, "sites": [["Na", "4c", 0.0581, 0.25, 0.4831], ["Fe", "4a", 0, 0, 0], ["F", "4c", 0.4443, 0.25, 0.6193], ["F", "8d", 0.2069, 0.5636, 0.6868]], "relaxed_in": "r²SCAN+U (U = 2.5 eV on Fe)", "before_relaxation": {"source": "a calculated one from the Materials Project", "space_group": "Pnma", "cell": {"a": 5.675, "b": 7.757, "c": 5.4}, "sites": [["Na", "4c", 0.0698, 0.25, 0.4786], ["Fe", "4a", 0, 0, 0], ["F", "4c", 0.4521, 0.25, 0.6265], ["F", "8d", 0.1889, 0.5589, 0.6973]]}}, "notes_on_the_results": {"notes": ["Through its 8 F, Na shares faces with 2 Fe, edges with 4 Na and 4 Fe, and corners with 6 Na and 2 Fe. Through its 6 F, Fe shares faces with 2 Na, edges with 4 Na, and corners with 2 Na and 6 Fe (Fe–F–Fe 140 to 143°).", "Another structure of this formula, a measured one (COD 4341415) in space group Cmcm, lies 7 meV per atom above the crystal.", "Occupations of the d shells' natural orbitals, out of 1 for each spin, with U = 2.5 eV on Fe: Fe, majority 1.00 × 4, 0.99 and minority 1.00, 0.10, 0.06, 0.03 × 2.", "The electrons with a U may settle in several states, and this is the lowest that a search found in this cell.", "The band gap is direct, at Γ."]}, "run_times": {"relaxation_and_ground_state": ["r²SCAN+U single point, 5 runs (20 atoms, spin-polarised): from 14 s (24 k-points, light settings) to 95 s (150 k-points) on 4 vCPUs (Intel Xeon), summing to 3.3 min.", "r²SCAN+U single point, 2 runs (20 atoms, spin-polarised): 6 s (24 k-points, light settings) and 11 s (150 k-points) on 16 vCPUs (AMD EPYC).", "r²SCAN+U search for the lowest filling of the orbitals (20 atoms, 18 k-points, spin-polarised, light settings): 4.1 min on 4 vCPUs (AMD EPYC 9R45).", "r²SCAN+U search for the lowest filling of the orbitals (20 atoms, 18 k-points, spin-polarised, light settings): 3 s on one H100 GPU.", "r²SCAN+U relaxation (20 atoms, 36 k-points, spin-polarised, 6 steps): 31 s on 4 vCPUs (Intel Xeon 6975P-C).", "r²SCAN+U single point, 12 runs (light settings): from 7 s (20 atoms, 36 k-points) to 45 s (40 atoms, 18 k-points, spin-polarised) on 4 vCPUs (AMD EPYC), summing to 4.6 min.", "r²SCAN+U single point, 11 runs (spin-polarised, light settings): from 8 s (20 atoms, 36 k-points) to 22 s (40 atoms, 3×3×3 k-mesh) on 16 vCPUs (AMD EPYC), summing to 2.9 min.", "r²SCAN+U single point with band energies (20 atoms, 150 k-points, bands at 91 k-points, spin-polarised): 29 s on 16 vCPUs (Intel Xeon).", "r²SCAN+U single point with band energies (20 atoms, 150 k-points, bands at 5 k-points, spin-polarised): 3.0 min on 4 vCPUs (AMD EPYC 7R43).", "Together these used 2.0 vCPU-hours and 3 s of an H100."]}}